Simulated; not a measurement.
{"formula": "SrCa3Rh8", "space_group": "R3m", "property": "magnetic moments under pressure", "method": {"name": "r²SCAN, from cells of slightly less and more volume with the shape and atoms relaxed, at 0 K", "program": "dft", "known_error": "In our tests of r²SCAN on three strongly magnetic metals, the net moment's fall with pressure was within 12% of the measured one in two of them, but three times too small in YFe₂, and in 29 crystals whose d ln m/d ln V was 1 or more, another meta-GGA found no magnetic order in half, and typically differed by a factor of two in the rest."}, "caution": "The crystal's structure or ground state is in some doubt; see the notes after the results.", "values": {"log_moment_slope_with_log_volume": 4.12, "hydrostatic_bulk_modulus_GPa": 130}, "structure": {"cell": {"a": 5.343, "c": 26.126}, "sites": [["Sr", "3a", 0, 0, 0], ["Ca", "3a", 0, 0, 0.1258], ["Ca", "3a", 0, 0, 0.5002], ["Ca", "3a", 0, 0, 0.6245], ["Rh", "3a", 0, 0, 0.3125], ["Rh", "3a", 0, 0, 0.8128], ["Rh", "9b", 0.1658, 0.8342, 0.3974], ["Rh", "9b", 0.1679, 0.8321, 0.8947]], "relaxed_in": "r²SCAN", "starting_structure": "a calculated one from the Alexandria database"}, "ground_state": {"method": "r²SCAN", "program": "dft", "energy_above_hull_meV_per_atom": 12, "magnetic_order": "ferromagnetic", "kind_of_order_is_decided_in_this_method": false}, "notes_on_the_results": {"notes": ["With 2% less and more volume (steps of 0.02 in ln V), and the shape and atoms relaxed, in the same magnetic order, the pressure changes by +2.73 and −2.48 GPa, which is a bulk modulus of 130 GPa. Each 1% of volume changes a by 0.33% and c by 0.34%.", "The integral of the spin density's size, which is 0.17 μB per atom, changes by −8.13% when squeezed and by +8.36% when stretched, so d ln m/d ln V is 4.12. The net moment changes by −0.127 and +0.130 μB per formula unit.", "The remaining notes are on the crystal's structure and ground state.", "The magnetic order is undecided, since the lowest states are too close to rank with confidence. DFT often gives a metal weak moments that the real one lacks, so this one's may not be real."]}, "run_times": {"this_property": ["r²SCAN relaxation in a fixed cell, 7 runs (24 atoms, 224 k-points, spin-polarised): from 3.2 min (1 step) to 9.5 min (4 steps) on 16 vCPUs (Intel Xeon), summing to 44 min."]}}